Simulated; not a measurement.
{"formula": "Ba2ScO3F", "space_group": "I4mm", "property": "Seebeck coefficient against doping and temperature", "of": {"carriers": "holes"}, "method": {"name": "Boltzmann equation at a constant relaxation time, on r²SCAN's bands with spin–orbit coupling", "program": "The DFT code and BoltzTraP2 26.3.1", "known_error": "In our only tests with gaps over 1 eV in r²SCAN, on three oxides and TiCoSb, whose gaps reach 2.2 eV, it fell short of all 14 measured coefficients, typically by a third."}, "notes": ["BoltzTraP2 interpolated the bands from 120 k-points that symmetry leaves distinct, and misses further points near the edges by about 1 meV.", "Each mass is that of one parabolic band with as many holes and the same conductivity or Seebeck coefficient.", "While one sign of carrier conducts, the coefficient depends on how the relaxation time changes with energy, and not on its length. The second set of values has scattering in proportion to the density of states, which in doped crystals missed measurements by more, nearly always falling short, and sometimes had the wrong sign.", "Doping only moves the Fermi level in the static crystal's bands, which is crude at 10²¹ per cm³. Phonon drag and polarons are left out, and whether the crystal can be so doped or so heated isn't calculated.", "The remaining notes are on the crystal's structure and ground state.", "The gap in r²SCAN is typically 20 to 30% too narrow, by our tests."], "caution": "Some of these results are doubtful; see the notes after them.", "values": {"net_doping_per_cm3": [1e+18, 1e+19, 1e+20, 1e+21], "seebeck_coefficient_microvolt_per_K": {"300 K": [646, 448, 251, 81], "600 K": [731, 533, 336, 158], "900 K": [789, 591, 393, 206]}, "seebeck_coefficient_with_scattering_by_density_of_states_microvolt_per_K": {"300 K": [629, 431, 233, 45], "600 K": [684, 486, 288, 93], "900 K": [726, 528, 330, 135]}, "seebeck_coefficient_by_axis_microvolt_per_K": {"a": {"300 K": [645, 447, 249, 78], "600 K": [727, 529, 332, 153], "900 K": [784, 586, 389, 201]}, "c": {"300 K": [805, 606, 404, 192], "600 K": [868, 670, 469, 251], "900 K": [879, 681, 481, 274]}}, "conductivity_over_relaxation_time_1e18_per_ohm_m_s": {"300 K": [0.012, 0.12, 1.2, 10], "600 K": [0.01, 0.1, 1.0, 9.5], "900 K": [0.0088, 0.088, 0.88, 8.1]}, "conductivity_over_relaxation_time_by_axis_1e18_per_ohm_m_s": {"a": {"300 K": [0.018, 0.18, 1.7, 15], "600 K": [0.015, 0.15, 1.5, 14], "900 K": [0.013, 0.13, 1.2, 11]}, "c": {"300 K": [0.00029, 0.0029, 0.033, 0.91], "600 K": [0.00092, 0.0093, 0.097, 1.4], "900 K": [0.0013, 0.013, 0.14, 1.5]}}, "fermi_level_below_the_valence_band_top_eV": {"300 K": [-0.14, -0.08, -0.02, 0.09], "600 K": [-0.33, -0.21, -0.09, 0.06], "900 K": [-0.54, -0.36, -0.18, 0.02]}, "conductivity_mass_in_electron_masses": {"300 K": [2.4, 2.4, 2.4, 2.7], "600 K": [2.7, 2.7, 2.7, 3.0], "900 K": [3.2, 3.2, 3.2, 3.5]}, "seebeck_mass_in_electron_masses": {"300 K": [3.3, 3.3, 3.2, 2.8], "600 K": [3.2, 3.2, 3.2, 3.3], "900 K": [3.3, 3.3, 3.3, 3.4]}, "highest_power_factor_over_relaxation_time_1e10_W_per_m_K2_s": {"300 K": 8.7, "600 K": 24, "900 K": 34}, "doping_at_that_power_factor_per_cm3": {"300 K": 3e+20, "600 K": 1e+21, "900 K": 1e+21}, "seebeck_coefficient_at_that_power_factor_microvolt_per_K": {"300 K": 168, "600 K": 158, "900 K": 206}, "gap_of_these_bands_eV": 4.02}, "structure": {"cell": {"a": 4.148, "c": 13.523}, "sites": [["Ba", "2a", 0, 0, 0], ["Ba", "2a", 0, 0, 0.275], ["Sc", "2a", 0, 0, 0.6258], ["O", "2a", 0, 0, 0.4764], ["O", "4b", 0, 0.5, 0.1447], ["F", "2a", 0, 0, 0.8036]], "relaxed_in": "r²SCAN", "starting_structure": "a calculated one from the Materials Project"}, "ground_state": {"method": "r²SCAN", "program": "dft", "energy_above_hull_meV_per_atom": 0, "magnetic_order": "none"}, "notes_on_the_results": {"notes": ["The bands have a gap of 4.02 eV, against a gap of 4.01 eV without spin–orbit coupling.", "Within 0.3 eV of their top, the valence bands have maxima at the zone-boundary point k = (0.5, 0.5, 0) (one valley), at the zone-boundary point k = (0, 0, 1) (one valley, 0.15 eV lower) and at the zone-boundary point k = (0, 0, 1) (one valley, 0.21 eV lower). Here k is in the reciprocal axes of the conventional cell. Valleys with a barrier of under 15 meV between them count as one.", "The values without an axis are for grains of all orientations side by side. It can conduct under 5% as well along c as it does at best, so the coefficient there is of little use.", "The highest power factor is sought among the dopings of 10¹⁷ to 10²¹ per cm³ that give the coefficient the carriers' own sign, and leave the Fermi level within 0.5 eV of the gap. At 600 and 900 K it is still rising at one of those limits."]}, "run_times": {"this_property": ["r²SCAN+SOC single point with band energies, 2 runs (7 atoms, 72 k-points): 9 s (bands at 48 k-points) and 14 s (bands at 97 k-points) on 16 vCPUs (AMD EPYC).", "r²SCAN+SOC single point with band energies (7 atoms, 72 k-points, bands at 15 k-points): 13 s on 4 vCPUs (AMD EPYC).", "BoltzTraP2, band interpolation and Boltzmann transport (7 atoms, 20 bands, 120 irreducible k-points): 8 s on 4 vCPUs (Intel Xeon).", "BoltzTraP2, band interpolation and search for valleys (7 atoms, 20 bands, 120 irreducible k-points): 3 s on 4 vCPUs (AMD EPYC).", "Together these used 7.7 vCPU-minutes."]}}